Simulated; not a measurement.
{"formula": "Cu3PSe4", "space_group": "Pmn2_1", "property": "self-trapping of a carrier as a small polaron", "of": {"carrier": "hole"}, "method": {"name": "r²SCAN supercell at one k-point, searched from several distortions in PBEsol, with the carrier's self-interaction avoided by taking its energy from an orbital of the distorted, neutral cell and its forces from a run with a twentieth of it", "program": "VASP 6.6.1, with our DFT code for the permittivities", "known_error": "In 34 cases in oxides and halides, of which only three were free holes, it agreed with measurement on whether a carrier traps itself."}, "notes": ["A starting distortion around a single atom was calculated for Cu and Se, and for no other element. A lower state may have been missed, since the starting structures covered two of the three sites of Se.", "Only a few of the crystal's bonds and sites were distorted, so a trap elsewhere isn't ruled out.", "The remaining notes are on the crystal's structure and ground state.", "r²SCAN puts Cu's and Ag's filled d levels too high, so such a compound's gap is typically 0.6 to 1.1 eV too narrow, and can close."], "structure": {"cell": {"a": 7.675, "b": 6.668, "c": 6.377}, "sites": [["Cu", "2a", 0, 0.1539, 0], ["Cu", "4b", 0.2465, 0.3242, 0.4897], ["P", "2a", 0, 0.8275, 0.4989], ["Se", "2a", 0, 0.1453, 0.623], ["Se", "2a", 0, 0.8214, 0.1423], ["Se", "4b", 0.2427, 0.6639, 0.6168]], "relaxed_in": "r²SCAN", "starting_structure": "a measured one from the Crystallography Open Database"}, "values": {"trapping_energy_eV": 0.0}, "ground_state": {"method": "r²SCAN", "program": "our DFT code", "energy_above_hull_meV_per_atom": 0, "magnetic_order": "none"}, "notes_on_the_results": {"notes": ["The supercell has 64 atoms, and its images lie 12.0 Å apart. In that cell, at one mean-value k-point, away from Γ, VASP relaxed seven starting distortions with PBEsol, in which none bound the hole, and then the likeliest of them with r²SCAN. In r²SCAN, at that k-point, the undistorted cell's highest filled orbital is 59% on Cu and 40% on Se, counting only what lies within spheres about the atoms.", "No self-trapped hole was found. From the likeliest starting structure it spread too far to count as localised in both functionals, even when the forces that it exerts on the atoms were artificially increased. So the trapping energy is given as 0. A large polaron, wider than the cell, isn't ruled out."]}, "run_times": {"this_property": ["Our DFT code, r²SCAN single point (16 atoms, 36 k-points): 10 s on 4 vCPUs (AMD EPYC).", "Our DFT code, r²SCAN DFPT permittivity and Born charges with their ground state (16 atoms, 36 k-points): 5.7 min on 16 vCPUs (AMD EPYC).", "Our DFT code, r²SCAN DFPT Γ-point phonons with their ground state (16 atoms, 36 k-points): 51 min on 16 vCPUs (AMD EPYC)."]}}